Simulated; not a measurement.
{"formula": "ZnTe", "space_group": "P6_3mc", "property": "Seebeck coefficient against doping and temperature", "of": {"carriers": "electrons"}, "method": {"name": "Boltzmann equation at a constant relaxation time, on r²SCAN's bands with spin–orbit coupling and without rVV10", "program": "The DFT code and BoltzTraP2 26.3.1"}, "notes": ["BoltzTraP2 interpolated the bands from 113 k-points that symmetry leaves distinct, and misses further points near the edges by about 1 meV.", "Each mass is that of one parabolic band with as many electrons and the same conductivity or Seebeck coefficient.", "The values without an axis are for grains of all orientations side by side.", "While one sign of carrier conducts, the coefficient depends on how the relaxation time changes with energy, and not on its length. The second set of values has scattering in proportion to the density of states, which in doped crystals missed measurements by more, nearly always falling short, and sometimes had the wrong sign.", "Doping only moves the Fermi level in the static crystal's bands, which is crude at 10²¹ per cm³. Phonon drag and polarons are left out, and whether the crystal can be so doped or so heated isn't calculated.", "The remaining notes are on the crystal's structure and ground state.", "A real form can lie above another if it is made at high pressure or temperature. DFT can also misrank two forms, as r²SCAN puts rutile above anatase, and hcp Co above bcc.", "The gap in r²SCAN+rVV10 is typically 20 to 30% too narrow, by our tests.", "With spin–orbit coupling a gap in r²SCAN+rVV10 is usually too narrow, so it needn't be nearer the real one than the gap without."], "caution": "Some of these results are doubtful; see the notes after them.", "values": {"net_doping_per_cm3": [1e+18, 1e+19, 1e+20, 1e+21], "seebeck_coefficient_microvolt_per_K": {"300 K": [-235, -114, -64, null], "600 K": [-392, -230, -146, -96], "900 K": [-535, -352, -223, -132]}, "seebeck_coefficient_with_scattering_by_density_of_states_microvolt_per_K": {"300 K": [-166, -17, 0, null], "600 K": [-264, -93, -15, 1], "900 K": [-355, -169, -43, 0]}, "seebeck_coefficient_by_axis_microvolt_per_K": {"a": {"300 K": [-244, -126, -59, null], "600 K": [-405, -239, -141, -106], "900 K": [-543, -358, -224, -141]}, "c": {"300 K": [-219, -86, -78, null], "600 K": [-364, -208, -160, -71], "900 K": [-516, -337, -221, -106]}}, "conductivity_over_relaxation_time_1e18_per_ohm_m_s": {"300 K": [0.22, 1.8, 13, null], "600 K": [0.17, 1.6, 12, 79], "900 K": [0.13, 1.3, 11, 75]}, "conductivity_over_relaxation_time_by_axis_1e18_per_ohm_m_s": {"a": {"300 K": [0.2, 1.8, 15, null], "600 K": [0.18, 1.7, 13, 87], "900 K": [0.14, 1.4, 12, 85]}, "c": {"300 K": [0.24, 1.6, 9.0, null], "600 K": [0.16, 1.3, 9.0, 63], "900 K": [0.11, 1.0, 8.1, 56]}}, "undoped_seebeck_coefficient_microvolt_per_K": {"900 K": -547}, "undoped_seebeck_coefficient_with_scattering_by_density_of_states_microvolt_per_K": {"900 K": -847}, "undoped_seebeck_coefficient_by_axis_microvolt_per_K": {"a": {"900 K": -557}, "c": {"900 K": -521}}, "undoped_conductivity_over_relaxation_time_1e18_per_ohm_m_s": {"900 K": 0.00014}, "undoped_conductivity_over_relaxation_time_by_axis_1e18_per_ohm_m_s": {"a": {"900 K": 0.00016}, "c": {"900 K": 0.00012}}, "undoped_carriers_of_each_sign_per_cm3": {"900 K": 830000000000000.0}, "fermi_level_above_the_conduction_band_bottom_eV": {"300 K": [0.01, 0.11, 0.29, null], "600 K": [-0.07, 0.06, 0.25, 0.48], "900 K": [-0.21, -0.02, 0.19, 0.46]}, "conductivity_mass_in_electron_masses": {"300 K": [0.13, 0.16, 0.21, null], "600 K": [0.17, 0.18, 0.24, 0.36], "900 K": [0.22, 0.22, 0.27, 0.37]}, "seebeck_mass_in_electron_masses": {"300 K": [0.13, 0.2, 0.47, null], "600 K": [0.23, 0.29, 0.63, 1.7], "900 K": [0.46, 0.51, 0.84, 1.7]}, "highest_power_factor_over_relaxation_time_1e10_W_per_m_K2_s": {"300 K": 20, "600 K": 73, "900 K": 130}, "doping_at_that_power_factor_per_cm3": {"300 K": 9e+20, "600 K": 1e+21, "900 K": 1e+21}, "seebeck_coefficient_at_that_power_factor_microvolt_per_K": {"300 K": -51, "600 K": -96, "900 K": -132}, "with_a_coefficient_of_at_least_100_microvolt_per_K": {"highest_power_factor_over_relaxation_time_1e10_W_per_m_K2_s": {"300 K": 3.0, "600 K": 71}, "doping_at_that_power_factor_per_cm3": {"300 K": 2e+19, "600 K": 9e+20}, "seebeck_coefficient_at_that_power_factor_microvolt_per_K": {"300 K": -100, "600 K": -101}}, "gap_of_these_bands_eV": 1.63}, "structure": {"cell": {"a": 4.288, "c": 7.065}, "sites": [["Zn", "2b", "1/3", "2/3", 0], ["Te", "2b", "1/3", "2/3", 0.3732]], "relaxed_in": "r²SCAN+rVV10", "starting_structure": "a measured one from the Crystallography Open Database"}, "ground_state": {"method": "r²SCAN+rVV10", "program": "dft", "energy_above_hull_meV_per_atom": 6, "magnetic_order": "none"}, "notes_on_the_results": {"notes": ["The bands have a gap of 1.63 eV, against a gap of 1.91 eV without spin–orbit coupling.", "Within 0.3 eV of their bottom, the conduction bands have minima at Γ (one valley) and at Γ (one valley, 0.12 eV higher).", "The undoped values hang on the gap, and the coefficient above all on the assumption that electrons and holes have the same relaxation time. At 900 K they hold only for a perfect crystal, since a real one's defects can outnumber so few carriers. At 900 K the coefficient can be tens of μV/K off, since the sums count no state over 18 kT from the Fermi level. At 300 and 600 K the gap is too wide for the sums to give them.", "A null Seebeck coefficient at one doping is where the Fermi level would lie over 0.5 eV beyond the gap, which wasn't calculated.", "The highest power factor is sought among the dopings of 10¹⁷ to 10²¹ per cm³ that give the coefficient the carriers' own sign, and leave the Fermi level within 0.5 eV of the gap. At 300, 600 and 900 K it is still rising at one of those limits. At 300 and 600 K its coefficient is under 100 μV/K in size, so the carriers' own conduction of heat would leave a poor thermoelectric.", "The remaining notes are on the crystal's structure and ground state.", "The crystal lies 6 meV per atom above another structure of this formula, a measured one (COD 1540181) in space group F-43m."], "on_the_method": {"known_error": "In our only tests with gaps over 1 eV in r²SCAN, on three oxides and TiCoSb, whose gaps reach 2.2 eV, it fell short of all 14 measured coefficients, typically by a third."}}, "run_times": {"this_property": ["r²SCAN single point, 2 runs (4 atoms): 5 s (108 k-points) and 8 s (486 k-points) on 4 vCPUs (AMD EPYC).", "r²SCAN single point with band energies, 2 runs (4 atoms, 108 k-points): 5 s (bands at 3 k-points) and 9 s (bands at 64 k-points) on 4 vCPUs (AMD EPYC).", "r²SCAN+SOC single point with band energies, 4 runs (4 atoms, 108 k-points): from 10 s (bands at 3 k-points) to 24 s (bands at 71 k-points) on 4 vCPUs (AMD EPYC), summing to 62 s.", "BoltzTraP2, band interpolation and Boltzmann transport (4 atoms, 12 bands, 113 irreducible k-points): 26 s on 4 vCPUs (Intel Xeon).", "BoltzTraP2, band interpolation and search for valleys (4 atoms, 12 bands, 113 irreducible k-points): 17 s on 4 vCPUs (Intel Xeon).", "Together these used 8.8 vCPU-minutes."]}}